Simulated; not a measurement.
{"material": "amorphous Si₂₈Ge₂₀Sb₁₈Se₃₄", "family": "selector and phase-change alloys", "design": {"base": "Se", "second": "Sb", "second_percent": 18, "third": "Ge", "third_percent": 20, "fourth": "Si", "fourth_percent": 28}, "nominal_atomic_percent": {"Ge": 20.0, "Sb": 18.0, "Se": 34.0, "Si": 28.0}, "method": "One cell of this glass, which learned potentials quenched from the melt and DFT then relaxed. One cell's values scatter about the glass's. The melts were cooled under a load, which was chosen to bring six trial glasses near their measured densities. So fast a quench leaves more disorder than a real glass has, and the composition may really crystallise or unmix. VASP then calculated the cells in r²SCAN+rVV10 at one k-point, without spin. A cell counts as relaxed if no force is over 0.15 eV/Å. A learned potential proposes how the ions follow a strain or a field, and directions in which it slides are pinned. That can leave one cell's modulus a fifth too high. The moduli are Voigt's averages, an upper bound. Neighbours are counted within 0.4 Å of the sum of their covalent radii but not across four-membered rings, and their means are over the atoms. The mean bond length averages each kind of bond's median. The formation energy is from the elements' crystals and molecules, whose runs had their own cutoff and k-meshes, with no correction. The electrons' responses are plain r²SCAN's. The spectrum is of independent electrons on a finer mesh, with the empty bands raised by HSE06's shift. Tauc's line is fitted where α is 100,000 to 400,000 per cm. The index is at 1550 nm, from that spectrum alone. The index leaves out the defects' absorption, below the Tauc gap or under 0.25 eV in r²SCAN. A nearly gapless cell's index can be a fifth from the others'.", "check_against_measurements": {"summary": "Against measurements on chalcogenide films and glasses, this method's mean error, and its root-mean-square error in a change, were: density 3% low and 4% (32 cases, and 1 with no value); Young's modulus 14% low and 20% (32 cases); index 7% high and 11% (18 cases); dielectric constant κ 4% high and 24% (8 cases, and 2 with no value); Tauc gap 22% low and 29% (27 cases). Over amorphous materials of all sorts, they were 1% high and 2% for 50 bond lengths, and 1% high and 13% for 53 coordination numbers. Between like materials the Tauc gap did no better than predicting no change. There were too few cases to judge dielectric constant κ. No formation energy or thermal conductivity was compared.", "properties": {"density": {"bar": "met", "least_change_taken_as_resolved": "10%"}, "Young's modulus": {"bar": "missed, with an error in a change of 20%, against a bar of 13% and 44% for predicting no change", "least_change_taken_as_resolved": "22%"}, "refractive index": {"bar": "missed, with an error in a change of 11%, against a bar of 3.5% and 22% for predicting no change", "least_change_taken_as_resolved": "13%"}, "mean bond length": {"bar": "missed, with an error in a change of 2.7% among films, against a bar of 2% and 22% for predicting no change", "least_change_taken_as_resolved": "4%"}, "mean coordination number": {"bar": "missed, with an error in a change of 13% (15% among films), against a bar of 10% and 69% for predicting no change", "least_change_taken_as_resolved": "17%"}}, "failed": {"Tauc gap, between like materials": "an error in a change of 29%, against a bar of 9% and 24% for predicting no change"}}, "atoms_in_the_cell": {"Ge": 20, "Sb": 18, "Se": 34, "Si": 28}, "density_g_per_cm3": 4.283, "youngs_modulus_gpa": 38.044, "mean_coordination": 3.12, "mean_bond_length_angstrom": 2.468, "formation_energy_ev_per_atom": -0.079, "bulk_modulus_gpa": 25.335, "shear_modulus_gpa": 15.221, "failures": [], "structure_from_the_learned_potential": {"cubic_cell_side_angstrom": 14.023, "positions_angstrom": {"Ge": [[5.012, 2.104, 9.522], [12.766, 4.258, 13.515], [3.071, 4.791, 3.331], [4.181, 2.105, 7.205], [4.995, 7.394, 8.499], [11.739, 10.521, 3.893], [1.593, 11.864, 9.889], [3.457, 13.823, 7.255], [3.378, 6.788, 1.974], [2.508, 10.672, 7.897], [9.418, 13.712, 13.371], [4.369, 6.931, 12.171], [2.279, 12.862, 5.254], [0.682, 3.438, 0.657], [0.109, 10.821, 7.188], [13.872, 9.783, 5.015], [5.808, 7.187, 1.845], [7.026, 0.08, 5.423], [2.859, 5.521, 5.659], [13.054, 4.844, 6.224]], "Sb": [[13.242, 3.671, 10.934], [6.392, 13.893, 10.1], [13.156, 11.329, 10.969], [10.646, 3.283, 0.835], [9.907, 2.059, 12.343], [2.052, 10.456, 3.628], [11.136, 4.607, 4.308], [7.663, 8.936, 6.179], [7.165, 5.285, 3.097], [1.036, 11.68, 1.276], [1.356, 0.285, 8.815], [0.961, 7.0, 9.025], [1.026, 7.943, 2.388], [12.203, 11.02, 1.281], [5.111, 3.116, 2.984], [0.668, 7.019, 6.119], [4.704, 2.647, 0.073], [10.569, 1.972, 5.354]], "Se": [[6.165, 3.972, 10.454], [6.345, 10.679, 11.477], [0.815, 4.076, 2.947], [4.167, 8.948, 5.419], [11.187, 7.041, 1.16], [7.139, 13.992, 0.068], [2.991, 1.571, 10.845], [6.747, 9.129, 2.862], [5.511, 13.451, 3.524], [10.216, 11.67, 8.074], [12.184, 0.009, 9.744], [5.377, 12.627, 8.06], [0.39, 2.946, 6.909], [9.557, 12.094, 11.563], [3.641, 0.293, 0.467], [0.994, 9.163, 12.22], [8.164, 6.089, 12.873], [12.513, 1.009, 3.97], [11.478, 4.879, 8.056], [6.132, 2.396, 5.934], [10.815, 8.286, 4.176], [0.105, 13.133, 6.497], [9.345, 9.651, 13.682], [11.615, 8.375, 8.192], [7.961, 5.013, 7.001], [9.821, 11.859, 4.715], [11.509, 7.329, 11.68], [8.669, 1.274, 3.621], [7.059, 8.55, 8.676], [2.125, 0.9, 3.946], [13.847, 0.098, 12.812], [3.103, 12.542, 11.661], [4.072, 10.535, 0.591], [8.612, 0.881, 9.014]], "Si": [[1.833, 3.558, 11.166], [4.688, 6.936, 6.188], [9.927, 7.49, 13.327], [10.051, 5.715, 6.458], [6.888, 6.418, 5.504], [10.827, 13.229, 1.264], [2.558, 3.939, 13.384], [0.053, 1.183, 0.82], [2.486, 3.835, 7.284], [7.043, 12.719, 2.018], [4.21, 10.682, 12.294], [6.299, 10.628, 1.227], [12.201, 10.565, 8.601], [11.957, 1.193, 1.756], [12.334, 1.373, 11.643], [3.005, 8.634, 9.071], [2.768, 6.192, 13.756], [10.149, 8.081, 6.372], [7.102, 9.608, 13.348], [12.696, 6.602, 13.512], [0.818, 7.535, 13.851], [9.202, 13.089, 2.93], [2.539, 4.935, 9.4], [10.005, 13.255, 9.684], [6.35, 7.4, 13.498], [1.812, 0.084, 1.853], [3.169, 8.857, 11.381], [4.661, 5.683, 10.119]]}}, "structure_relaxed_by_dft": {"cubic_cell_side_angstrom": 14.025, "positions_angstrom": {"Ge": [[5.071, 2.12, 9.577], [12.792, 4.285, 13.614], [3.105, 4.732, 3.433], [4.254, 2.175, 7.266], [5.109, 7.341, 8.572], [11.577, 10.747, 3.762], [1.686, 11.749, 9.814], [3.494, 13.94, 7.268], [3.311, 6.772, 2.108], [2.727, 10.478, 7.661], [9.356, 13.804, 13.284], [4.31, 6.901, 12.229], [2.593, 12.696, 5.284], [0.673, 3.423, 0.777], [0.19, 10.439, 7.217], [13.759, 10.81, 4.879], [5.737, 7.226, 1.866], [7.076, 0.019, 5.514], [2.909, 5.486, 5.755], [13.176, 4.78, 6.263]], "Sb": [[13.273, 3.747, 11.003], [6.536, 13.901, 9.965], [13.139, 11.483, 10.861], [10.621, 3.29, 0.829], [9.891, 2.158, 12.305], [1.886, 10.417, 3.336], [11.306, 4.624, 4.279], [7.721, 8.978, 6.209], [7.163, 5.339, 3.064], [0.893, 11.657, 0.983], [1.54, 0.288, 9.02], [0.995, 6.957, 9.064], [0.882, 7.843, 2.532], [12.087, 11.028, 1.129], [5.165, 3.098, 3.03], [0.741, 6.975, 6.15], [4.709, 2.661, 0.134], [10.498, 2.0, 5.28]], "Se": [[6.203, 3.921, 10.639], [6.202, 10.686, 11.485], [0.832, 3.993, 3.087], [4.023, 9.024, 5.585], [11.033, 7.092, 1.212], [7.068, 0.032, 0.011], [3.008, 1.503, 10.954], [6.713, 9.168, 2.908], [5.526, 13.32, 3.603], [10.345, 11.855, 7.899], [12.27, 0.01, 9.77], [5.526, 12.727, 7.833], [0.464, 2.837, 6.926], [9.427, 12.217, 11.433], [3.622, 0.28, 0.459], [0.859, 8.821, 12.004], [8.06, 6.04, 12.931], [12.474, 0.974, 3.962], [11.481, 4.811, 8.021], [6.223, 2.366, 6.015], [11.222, 8.404, 4.355], [0.212, 12.838, 6.273], [9.312, 9.644, 13.304], [11.386, 8.392, 8.421], [8.019, 5.056, 6.894], [9.664, 11.934, 4.621], [11.452, 7.149, 11.718], [8.602, 1.366, 3.52], [7.241, 8.429, 8.732], [2.055, 0.724, 3.952], [13.825, 0.167, 12.833], [2.942, 12.484, 11.796], [4.081, 10.509, 0.663], [8.686, 1.0, 8.884]], "Si": [[1.849, 3.524, 11.251], [4.724, 6.97, 6.247], [9.838, 7.44, 13.31], [10.14, 5.739, 6.399], [6.902, 6.496, 5.445], [10.773, 13.265, 1.151], [2.542, 3.935, 13.479], [0.039, 1.183, 0.881], [2.515, 3.818, 7.378], [6.995, 12.749, 1.962], [4.096, 10.658, 12.365], [6.321, 10.627, 1.217], [12.175, 10.559, 8.551], [11.923, 1.183, 1.749], [12.328, 1.446, 11.666], [3.085, 8.57, 9.094], [2.706, 6.186, 13.872], [10.212, 8.121, 6.414], [7.061, 9.605, 13.304], [12.623, 6.618, 13.634], [0.755, 7.552, 13.933], [9.138, 13.193, 2.812], [2.576, 4.896, 9.491], [10.059, 13.355, 9.587], [6.281, 7.409, 13.53], [1.773, 14.018, 1.838], [3.126, 8.814, 11.409], [4.702, 5.626, 10.201]]}}, "run_times": ["melt and quench on a learned NEP in LAMMPS, and an anneal on PET-MAD-S 1.6, 6 runs (100 atoms): 1,202 to 1,480 s each on 4 vCPUs (AMD EPYC).", "r²SCAN+rVV10 relaxation in VASP, 6 runs (100 atoms): 449 to 968 s each on 16 vCPUs (AMD EPYC, Intel Xeon).", "r²SCAN response to a field in VASP (100 atoms): 5,764 s on 16 vCPUs (AMD EPYC).", "r²SCAN+rVV10 force constants in VASP (100 atoms): 702 s on 16 vCPUs (AMD EPYC).", "r²SCAN+rVV10 elastic constants in VASP, 6 runs (100 atoms): 588 to 1,094 s each on 16 vCPUs (AMD EPYC).", "HSE06 levels in VASP, 4 runs (100 atoms): 108 to 205 s each on 16 vCPUs (AMD EPYC).", "r²SCAN optical spectrum in VASP, 4 runs (100 atoms): 517 to 646 s each on 16 vCPUs (AMD EPYC).", "r²SCAN response to a field in VASP, with no result, 3 runs: 71 to 132 s each on 16 vCPUs (AMD EPYC)."]}